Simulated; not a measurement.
{"formula": "V2C", "space_group": "Pbcn", "property": "relaxed structure and formation energy", "method": {"name": "r²SCAN", "program": "dft", "known_error": "On alloys and other crystals with few anions or none in our tests, it missed measured formation enthalpies by 0.05 eV per atom and volumes by 1.5% on average. Its competing phases and elements may have used any of our builds. Put on one zero, their energies agreed within 0.13 meV per atom in nine of ten, but about one magnetic run in fifty ended in another state."}, "notes": ["A learned potential took the relaxation's first steps, and DFT finished it. No distortion of lower symmetry was looked for, except any that an order of spins or orbitals brings, so the crystal may be unstable against one.", "The hull is built from a list of measured and predicted phases of these elements, in the same method. Most of those were relaxed by a learned potential and then loosely by DFT, which in a few left the potential's cell as it was.", "In our tests the cohesive energies of 22 transition metals missed by 0.4 eV per atom on average, and a compound carries its elements' errors in proportion.", "The states at the Fermi level are averaged over about 0.1 eV.", "The formation energy is relative to bcc V and graphite.", "A real form can lie above another if it is made at high pressure or temperature. DFT can also misrank two forms, as r²SCAN puts rutile above anatase, and hcp Co above bcc."], "structure": {"cell": {"a": 4.511, "b": 5.738, "c": 5.002}, "sites": [["V", "8d", 0.2427, 0.1169, 0.0758], ["C", "4c", 0, 0.3746, 0.25]], "relaxed_in": "r²SCAN", "before_relaxation": {"source": "a measured one from the Crystallography Open Database", "space_group": "Pbcn", "cell": {"a": 4.567, "b": 5.744, "c": 5.026}, "sites": [["V", "8d", 0.247, 0.132, 0.079], ["C", "4c", 0, 0.38, 0.25]]}}, "values": {"formation_energy_eV_per_atom": -0.563, "energy_above_hull_meV_per_atom": 9, "cohesive_energy_eV_per_atom": 6.22, "band_gap_eV": 0.0, "states_at_fermi_level_per_eV_per_atom": 0.46, "unenhanced_sommerfeld_coefficient_mJ_per_K2_per_mol_of_atoms": 1.09, "density_g_per_cm3": 5.84, "volume_Å3_per_atom": 10.79, "magnetic_order": "none", "dimensions_of_bonding": 3, "is_polar": false, "nearest_neighbours_Å": {"V–C": 2.0}, "neighbours": {"V": "3 C (1 at 2.00, 1 at 2.01 and 1 at 2.04 Å) and 12 V at 2.68 to 2.93 Å", "C": "6 V (2 at 2.00, 2 at 2.01 and 2 at 2.04 Å) [CV₆ octahedron, angles 87 to 93°]"}, "lowest_mixture_of_other_formulas": [{"formula": "V5C2", "space_group": "C2/c", "share_of_atoms": 0.583, "formation_energy_eV_per_atom": -0.448, "structure_is_by_analogy": true}, {"formula": "V3C2", "space_group": "Cmcm", "share_of_atoms": 0.417, "formation_energy_eV_per_atom": -0.594, "structure_is_by_analogy": true}], "energy_above_that_mixture_meV_per_atom": -54}, "measured": ["Measured at an unlisted temperature: a = 4.567 Å, b = 5.744 Å and c = 5.026 Å (Dopovidi Akademii Nauk Ukrains'koi RSR, Seriya A: Fiziko-Matematichni Ta Tekhnichni Nauki 41, 387, 1979; COD 1533881). The relaxed volume is 1.8% smaller. In the measured cell, the relaxed fractional coordinates put every atom within 0.09 Å of its measured place.", "Measured on VC0.5 (alloy, orthorhombic, Pbcn): Sommerfeld coefficient 1.51 mJ/(K²·mol of atoms).", "Measured on VC0.5 (alloy, orthorhombic, Pbcn): band gap 0 eV (a metal, no gap).", "Measured on V2C (hexagonal close-packed, P63/mmc): density 5.665 g/cm³.", "Measured on V2C (phase not stated): density 5.665 g/cm³ (X-ray).", "Measured on V2C (phase not stated): formation enthalpy -147.4 kJ/mol.", "Measured on V2C (phase not stated): formation enthalpy -0.5096 eV/atom (298 K).", "Measured on V2C (phase not stated): formation enthalpy -147.28 kJ/mol (298 K).", "Measured: volume 10.99 Å³/atom (diffraction)."], "notes_on_the_results": {"notes": ["Through its 3 C, V shares an edge with 1 V, and corners with 13 V (V–C–V 87 to 177°).", "The crystal lies 9 meV per atom above another structure of this formula, one built by analogy with a form of Nb₂C, in space group Pnma. That structure has a formation energy of −0.572 eV per atom and 10.8 Å³ per atom, and is listed with 12 atoms in its primitive cell. On its own mesh of k-points, that structure's gap is zero in r²SCAN.", "The relaxed crystal is itself among the listed phases, one from the Materials Project, and the Materials Project or the COD lists a sample in its space group.", "No lower state came from starting with parallel or opposed spins."]}, "run_times": {"relaxation_and_ground_state": ["r²SCAN single point, 9 runs (12 atoms): from 12 s (72 k-points, spin-polarised) to 41 s (252 k-points, spin-polarised, light settings) on 4 vCPUs (Intel Xeon), summing to 4.0 min.", "r²SCAN single point, 2 runs (12 atoms, 252 k-points, spin-polarised, light settings): 8 to 9 s each on 16 vCPUs (Intel Xeon).", "r²SCAN relaxation (12 atoms, 300 k-points, 7 steps): 12 s on 16 vCPUs (Intel Xeon).", "r²SCAN single point with band energies (12 atoms, 350 k-points, bands at 300 k-points): 10 s on 16 vCPUs (Intel Xeon).", "Together these used 26 vCPU-minutes."]}}